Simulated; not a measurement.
{"series": "Ru(Me-amd)* + O* → Ru* + CH3NC(CH3)(O)NCH3* (Me-amd is N,N'-dimethylacetamidinate, C4H9N2), on the clean faces of conductors", "what_changes": "the face", "about": "These values are gathered from the members' own records, and the series may have further members that aren't given here. A pair of members is compared in the methods that have both. The methods disagree on it if two put it in opposite orders, each by more than any stated margin, and it's otherwise too close to tell if one is within that margin. Signs are counted likewise. A percentage is null where the mean size is within the margin. Agreement between methods doesn't show that they're right.", "quantities": [{"quantity": "the reaction's energy, in eV", "methods_and_checks": ["Plane-wave PAW DFT. rev-vdW-DF2 made the structures and vibrations, from starts that learned potentials proposed, and r²SCAN+rVV10, optB88-vdW and RPBE are single points on those structures. optB88-vdW is close kin to rev-vdW-DF2, so their agreement shows little, and RPBE has no dispersion, so it binds large fragments too weakly. A star marks what is adsorbed. Each fragment is alone in its cell on a clean face, where a film that grows is crowded and rough. Energies are electronic, with no zero-point energy unless they say so. Against 9 binding energies of H, O and small molecules on Ru, Rh and Ir, derived from measurements, the mean absolute error was 0.33 eV (29% of the mean size) in rev-vdW-DF2, 0.49 (43%) in r²SCAN+rVV10, 0.33 (29%) in optB88-vdW and 0.29 (25%) in RPBE. In rev-vdW-DF2, all of them were too strong. RPBE's error is mostly that of NH₃ and two alkanes, which it binds too weakly or not at all. In rev-vdW-DF2, 7 differences between them of over 0.2 eV (0.61 on average) were 25% off, and 100% had the right sign. So rev-vdW-DF2 missed our pass mark (0.2 eV and 25%, with differences under 50% off and 85% right in sign). Trends between faces are barely tested. No measured case had a halogen, a precursor or a large ligand, or was on Mo or a compound. In all 26 whole reactions that were checked against tabulated enthalpies (of metal halides, carbonyls and RuO₄), all four methods put the way from the gaseous precursor to the film too far uphill, by a mean 1.6 to 1.9 eV a molecule (47% to 57% of the mean size). Their spread doesn't show this error, and how it's shared among the steps is unknown."], "members": [{"member": "Ru(0001)", "rev-vdW-DF2": 1.02, "r²SCAN+rVV10": 1.1, "optB88-vdW": 1.08, "RPBE": 1.15}, {"member": "Ru(10-11)", "rev-vdW-DF2": 0.88, "r²SCAN+rVV10": 0.91, "optB88-vdW": 0.83, "RPBE": 0.76}, {"member": "Ru(10-15)", "rev-vdW-DF2": 1.2, "r²SCAN+rVV10": 1.14, "optB88-vdW": 1.27, "RPBE": 2.02}], "agreement": {"margin": 0.05, "all methods but RPBE": {"on_each_member's_sign": {"agree": 3, "disagree": 0}, "on_each_pair's_order": {"agree": 2, "disagree": 0, "too_close_to_tell": 1}}, "all methods": {"on_each_member's_sign": {"agree": 3, "disagree": 0}, "on_each_pair's_order": {"agree": 2, "disagree": 0, "too_close_to_tell": 1}}, "r²SCAN+rVV10 against rev-vdW-DF2": {"on_each_member's_sign": {"agree": 3, "disagree": 0}, "on_each_pair's_order": {"agree": 2, "disagree": 0, "too_close_to_tell": 1}, "mean_difference": 0.0167, "mean_absolute_difference_as_percent_of_the_mean_size": 5.5, "mean_absolute_difference_in_changes_between_members_as_percent_of_their_mean_size": 43.8}, "optB88-vdW against rev-vdW-DF2": {"on_each_member's_sign": {"agree": 3, "disagree": 0}, "on_each_pair's_order": {"agree": 3, "disagree": 0}, "mean_difference": 0.0267, "mean_absolute_difference_as_percent_of_the_mean_size": 5.8, "mean_absolute_difference_in_changes_between_members_as_percent_of_their_mean_size": 37.5}, "RPBE against rev-vdW-DF2": {"on_each_member's_sign": {"agree": 3, "disagree": 0}, "on_each_pair's_order": {"agree": 3, "disagree": 0}, "mean_difference": 0.277, "mean_absolute_difference_as_percent_of_the_mean_size": 34.5, "mean_absolute_difference_in_changes_between_members_as_percent_of_their_mean_size": 293.8}}}, {"quantity": "the barrier, as the rise from the reactants to the highest of them, the top and the products, in eV", "methods_and_checks": ["Plane-wave PAW DFT. rev-vdW-DF2 made the structures and vibrations, from starts that learned potentials proposed, and r²SCAN+rVV10, optB88-vdW and RPBE are single points on those structures. optB88-vdW is close kin to rev-vdW-DF2, so their agreement shows little, and RPBE has no dispersion, so it binds large fragments too weakly. A star marks what is adsorbed. Each fragment is alone in its cell on a clean face, where a film that grows is crowded and rough. Energies are electronic, with no zero-point energy unless they say so. Against 15 barriers of small molecules on Ru, Rh, Ir and NiAl, derived from measurements (three are those of functionals that match molecular beams, one of them RPBE), the mean absolute error was 0.41 eV (46% of the mean size) in rev-vdW-DF2, 0.50 (55%) in r²SCAN+rVV10, 0.35 (39%) in optB88-vdW and 0.16 (18%) in RPBE. On average rev-vdW-DF2 put the 7 from the gas 0.56 eV (77%) too low, the 5 splittings on the surface 0.29 eV (31%) too low and the 3 recombinations 0.28 eV (22%) too high. In rev-vdW-DF2, 29 differences between them of over 0.2 eV (0.87 on average) were 58% off, and 86% had the right sign. So rev-vdW-DF2 missed our pass mark (0.2 eV and 25%, with differences under 50% off and 85% right in sign). RPBE met it. Trends between faces are barely tested. No measured case had a halogen, a precursor or a large ligand, or was on Mo or a silicide. In all 26 whole reactions that were checked against tabulated enthalpies (of metal halides, carbonyls and RuO₄), all four methods put the way from the gaseous precursor to the film too far uphill, by a mean 1.6 to 1.9 eV a molecule (47% to 57% of the mean size). Their spread doesn't show this error, and how it's shared among the steps is unknown."], "members": [{"member": "Ru(0001)", "r²SCAN+rVV10": 2.61, "optB88-vdW": 2.47, "RPBE": 2.44}, {"member": "Ru(10-11)", "rev-vdW-DF2": 2.28, "r²SCAN+rVV10": 2.38, "optB88-vdW": 2.23, "RPBE": 2.3}, {"member": "Ru(10-15)", "note": "On a rigid slab the saddle has no imaginary mode, so its lowest one is left out of the rates. ", "rev-vdW-DF2": 2.52, "r²SCAN+rVV10": 2.68, "optB88-vdW": 2.51, "RPBE": 2.7}]}]}